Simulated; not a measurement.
{"formula": "LiTa2SbO8", "space_group": "Cmmm", "property": "spin–orbit splittings at the band edges", "method": {"name": "r²SCAN with spin–orbit coupling", "program": "dft", "known_error": "In our tests on 11 semiconductors with no atom heavier than tellurium, r²SCAN's split-off energies were typically 5% under the measured ones (in Carrier and Wei, arXiv:cond-mat/0403409), while its gaps are usually too narrow, and its spin splittings have had only one test against measurement (Sakano et al., arXiv:1205.3005)."}, "notes": ["The bands, and so the gap, were made self-consistent with spin–orbit coupling, with no atom moved.", "The crystal has an inversion, which with time reversal keeps every level twofold, so no band's spins are split.", "The remaining notes are on the crystal's structure and ground state.", "The gap in r²SCAN is typically 20 to 30% too narrow, by our tests."], "values": {"r²SCAN_gap_without_the_coupling_eV": 2.96, "r²SCAN_gap_with_the_coupling_eV": 2.96, "valence_top_at": "Γ", "conduction_bottom_at": "Γ", "valence_spin_splitting_meV": 0, "valence_spin_splitting_coefficient_α_eV_Å": 0, "conduction_spin_splitting_meV": 0, "conduction_spin_splitting_coefficient_α_eV_Å": 0}, "structure": {"cell": {"a": 6.534, "b": 6.709, "c": 6.203}, "sites": [["Li", "2a", 0, 0, 0], ["Ta", "4l", 0, 0.5, 0.2389], ["Sb", "2d", 0, 0, 0.5], ["O", "4i", 0, 0.3128, 0], ["O", "4j", 0, 0.3022, 0.5], ["O", "8o", 0.2035, 0, 0.2689]], "relaxed_in": "r²SCAN", "starting_structure": "a calculated one from the Alexandria database"}, "ground_state": {"method": "r²SCAN", "program": "dft", "energy_above_hull_meV_per_atom": 21, "magnetic_order": "none"}, "notes_on_the_results": {"notes": ["Without the coupling, neither edge is a threefold level that lies clear of the other bands, so no split-off energy is given."]}, "run_times": {"this_property": ["r²SCAN+SOC single point with band energies (12 atoms, 72 k-points, with a search for the band edges over many further k-points): 11 s on 16 vCPUs (Intel Xeon)."]}}